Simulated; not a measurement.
{"subject": "Diffusion of Ar along the coincidence interface of Cu(111) with Si-terminated 3C-SiC(111)", "series": ["Solutes and the host's own atoms diffusing along the coincidence interface of Cu(111) with Si-terminated 3C-SiC(111), in which the moving element changes", "Diffusion of Ar along interfaces of Cu (fcc), in which the liner or cap changes"], "method": "Plane-wave PAW r²SCAN, at a cutoff of 450 eV, with no spin–orbit coupling, zero-point energy, tunnelling or entropy. The periodic cell has 163 sites and one defect, 9.1 Å from its images. Its size is fixed, as are the atoms at its second interface, 14.4 Å away through the Cu and 10.3 Å on the other side. The perfect crystal's cell has 108 sites, and meshes that are about as dense. A learned potential proposed the defect's forms and the hops between them, some of several atoms at once, from 4.5 Å into the Cu, where heights are negative, to 1.0 Å beyond the interface. The guest wasn't tried on the sites of the SiC or inside that, where it may lie lower. An optimiser of ours then relaxed on r²SCAN's forces the forms that might be lowest, and the forms and saddles of the lowest routes, aiming at 0.03 eV/Å, on 6 k-points and with a Gaussian smearing of 0.25 eV. Those runs had no spin. It passed by those of the host's hops that the potential, corrected by the case's DFT results, put about 0.3 eV or more under their route's top. Hops in which atoms pass from site to site in a ring round the cell were left out. Each relaxed hop was traced from end to end, in steps that move no atom by more than about 1 Å, so a short one may have no points but its ends and its top. No frequencies were calculated. Each energy is a single point on 34 k-points, with a search for lower electronic states, extrapolated from a smearing of 0.15 eV. There the program solves a few k-points and interpolates to the rest, and the search's trials take a coarser mesh. The other methods are such single points on r²SCAN's deciding structures, on 34 k-points, scaled to their own volume of Cu: PBEsol (390 eV, lengths × 0.9964) and RPBE (390 eV, lengths × 1.0269). Lengths, charges and moments are r²SCAN's. A route is a chain of hops that carries Ar on without end, at least partly along the named direction, and its migration barrier is its highest point over that defect's lowest form. A guest and its vacancy or extra atom travel together, within about half the cell's width, so routes on which they part are left out. Each activation energy counts from the lowest state in its own cell, so where the interface binds the mover it can have a higher one than the crystal and still carry more. An activation energy adds the cost of forming that defect from the lowest state of Ar in the same cell, with the host's atoms taken from or given to the perfect crystal.", "known_errors": "In random cases without a gap, a second search, twice as hard and on another potential, changed the easiest direction's value by 0.03 eV on average (2% of the mean value), and by over 0.1 eV in 4 of 32, and the other direction's by 0.02 eV on average (1% of the mean value), and by over 0.1 eV in 3 of 32. In tests, mostly of metals' grain boundaries, a new search in a cell of about twice the area changed the easiest direction's value by 0.15 eV on average (8% of the mean value), and by over 0.1 eV in 7 of 12, and the other direction's by 0.13 eV on average (6% of the mean value), and by over 0.1 eV in 3 of 11. One ordered boundary or interface at 0 K isn't a real one, which is more disordered and has many routes.", "lab_check": "This sort missed its lab check, of activation energies along wires' interfaces. Differences between liners or caps were off by 0.39 eV, or 128% of their measured size. Real liners and caps are often amorphous, and ours are crystals.", "clean_interface": {"method": "r²SCAN", "surface_cells_of_wire_and_partner": [13, 9], "angle_between_their_shortest_lattice_vectors_deg": 13.9, "wire_strain_percent": 0, "partner_principal_strains_percent": [-1.4, -1.4], "wire_thickness_A": 14.4, "partner_thickness_A": 10.3, "wire_atoms_in_a_full_layer": 13, "wire_atoms_added_at_the_interface": 0, "wires_outer_layers": [{"atoms": 13, "spacing_from_the_partners_first_layer_A": 2.2}], "pairs_across_the_interface": {"Cu-C": {"shortest_A": 2.81}, "Cu-Si": {"shortest_A": 2.33, "within_2.92_A": {"pairs_per_nm2": 26.4, "mean_A": 2.55}}}, "work_of_separation_J_m2": 3.3, "work_of_parting_one_layer_within_the_wire_J_m2": 2.95, "found_by": "learned potentials' searches over translations and the number of the wire's atoms, with the lowest forms relaxed in r²SCAN. The orientation and termination were chosen, and the interface was kept sharp."}, "in_the_perfect_crystal": [{"defect": "Ar on a site", "searched": {"PET-MAD": {"starts": 5, "forms": 1}, "r²SCAN": {"forms": 1}}, "forms": [{"form": "A", "Ar": {"neighbours_A": {"Cu": [2.67, 2.67, 2.67, 2.67, 2.67, 2.67, 2.67, 2.67, 2.67, 2.67, 2.67, 2.67]}, "next_atom_beyond_those_A": 3.57, "Voronoi_volume_A3": 13.4, "from_the_nearest_Cu_site_A": 0.01, "Bader_charge_e": -0.15}, "over_the_lowest_form_eV": {"r²SCAN": 0.0}}], "lowest_form_over_the_lowest_state_of_Ar_here_eV": {"r²SCAN": 0.01, "PBEsol": 0.0, "RPBE": 0.03}}, {"defect": "Ar in place of Cu, with one Cu vacancy", "searched": {"PET-MAD": {"starts": 20, "forms": 5, "paths": 7}, "r²SCAN": {"forms": 2, "paths": 1}}, "forms": [{"form": "A", "Ar": {"neighbours_A": {"Cu": [2.44, 2.44, 2.44, 2.44]}, "next_atom_beyond_those_A": 2.89, "Voronoi_volume_A3": 16.1, "from_the_nearest_Cu_site_A": 1.26, "Bader_charge_e": -0.11}, "emptiest_Cu_site_before_it_was_emptied": {"neighbours_A": {"Cu": [2.53, 2.53, 2.53, 2.53, 2.53, 2.53, 2.53, 2.53, 2.53, 2.53, 2.53, 2.53]}, "next_atom_beyond_those_A": 3.58, "Voronoi_volume_A3": 11.4}, "nearest_atom_to_that_site_now_A": 1.27, "Ar_to_that_A": 1.27, "over_the_lowest_form_eV": {"r²SCAN": 0.0}}, {"form": "B", "Ar": {"neighbours_A": {"Cu": [2.66, 2.66, 2.66, 2.66, 2.67, 2.67, 2.67, 2.67, 2.68, 2.68, 2.7, 2.7]}, "next_atom_beyond_those_A": 3.56, "Voronoi_volume_A3": 13.5, "from_the_nearest_Cu_site_A": 0.01, "Bader_charge_e": -0.15}, "emptiest_Cu_site_before_it_was_emptied": {"neighbours_A": {"Cu": [2.53, 2.53, 2.53, 2.53, 2.53, 2.53, 2.53, 2.53, 2.53, 2.53, 2.53, 2.53]}, "next_atom_beyond_those_A": 3.58, "Voronoi_volume_A3": 11.4}, "nearest_atom_to_that_site_now_A": 2.37, "Ar_to_that_A": 4.37, "over_the_lowest_form_eV": {"r²SCAN": 1.13}}], "lowest_form_over_the_lowest_state_of_Ar_here_eV": {"r²SCAN": 0.0, "PBEsol": 0.14, "RPBE": 0.0}, "main_hops": [{"hop": 1, "between_forms": ["A", "B"], "atoms_that_move_A": [["Cu", 2.38], ["Ar", 1.26]], "Ar_at_the_top": {"neighbours_A": {"Cu": [2.51, 2.53, 2.57, 2.64, 2.66, 2.73, 2.78, 2.8, 2.81, 2.83, 2.87, 2.93]}, "next_atom_beyond_those_A": 3.3, "Voronoi_volume_A3": 14.1, "Bader_charge_e": -0.14}, "top_over_its_two_ends_eV": {"r²SCAN": [1.31, 0.18]}, "top_over_the_lowest_form_eV": {"r²SCAN": 1.31}}], "lowest_route_in_any_direction": {"hops_in_a_repeat": 4, "repeat_A": 2.53, "highest_hop": 1, "migration_barrier_eV": {"r²SCAN": 1.31, "PBEsol": 1.3, "RPBE": 1.14}}}, {"defect": "Ar as an interstitial, or on a site beside an interstitial Cu atom", "not_calculated": "The learned potential put this defect's forms, and any routes that it found, over 1 eV above another's."}], "at_the_interface": [{"defect": "Ar on a site", "searched": {"PET-MAD": {"starts": 26, "forms": 10}, "r²SCAN": {"forms": 1}}, "forms": [{"form": "A", "Ar": {"height_A": -0.74, "neighbours_A": {"Si": [2.33], "Cu": [2.71, 2.71, 2.72, 2.72, 2.72, 2.73, 2.96, 2.96, 2.96], "C": [3.09, 3.09, 3.09]}, "next_atom_beyond_those_A": 3.55, "Voronoi_volume_A3": 15.5, "from_the_nearest_Cu_site_A": 0.49, "Bader_charge_e": -0.16}, "over_the_lowest_form_eV": {"r²SCAN": 0.0}}], "lowest_form_over_the_lowest_state_of_Ar_here_eV": {"r²SCAN": 0.21, "PBEsol": 0.02, "RPBE": 0.21}}, {"defect": "Ar in place of Cu, with one Cu vacancy", "searched": {"PET-MAD": {"starts": 240, "forms": 157, "paths": 365}, "r²SCAN": {"forms": 32, "paths": 22, "further_tops_looked_at": 21}}, "forms": [{"form": "A", "Ar": {"height_A": -0.82, "neighbours_A": {"Si": [2.38], "Cu": [2.48, 2.52, 2.67]}, "next_atom_beyond_those_A": 3.07, "Voronoi_volume_A3": 18.2, "from_the_nearest_Cu_site_A": 1.0, "Bader_charge_e": -0.13}, "emptiest_Cu_site_before_it_was_emptied": {"height_A": -1.07, "neighbours_A": {"Cu": [2.47, 2.51, 2.51, 2.54, 2.55, 2.56, 2.57, 2.57, 2.58], "Si": [2.6, 2.74]}, "next_atom_beyond_those_A": 3.11, "Voronoi_volume_A3": 12.4}, "nearest_atom_to_that_site_now_A": 1.54, "Ar_to_that_A": 1.54, "over_the_lowest_form_eV": {"r²SCAN": 0.0}}, {"form": "B", "Ar": {"height_A": -0.82, "neighbours_A": {"Si": [2.38], "Cu": [2.5, 2.51, 2.68]}, "next_atom_beyond_those_A": 3.06, "Voronoi_volume_A3": 18.2, "from_the_nearest_Cu_site_A": 0.94, "Bader_charge_e": -0.13}, "emptiest_Cu_site_before_it_was_emptied": {"height_A": -1.0, "neighbours_A": {"Cu": [2.47, 2.52, 2.52, 2.54, 2.56, 2.58, 2.6, 2.62, 2.62], "Si": [2.57, 2.69, 3.07], "C": [2.81]}, "next_atom_beyond_those_A": 3.63, "Voronoi_volume_A3": 12.4}, "nearest_atom_to_that_site_now_A": 1.6, "Ar_to_that_A": 1.6, "over_the_lowest_form_eV": {"r²SCAN": 0.02}}, {"form": "C", "Ar": {"height_A": -0.82, "neighbours_A": {"Si": [2.4], "Cu": [2.47, 2.6, 2.64]}, "next_atom_beyond_those_A": 3.03, "Voronoi_volume_A3": 18.2, "from_the_nearest_Cu_site_A": 0.92, "Bader_charge_e": -0.13}, "emptiest_Cu_site_before_it_was_emptied": {"height_A": -1.07, "neighbours_A": {"Cu": [2.47, 2.51, 2.51, 2.54, 2.55, 2.56, 2.57, 2.57, 2.58], "Si": [2.6, 2.74]}, "next_atom_beyond_those_A": 3.11, "Voronoi_volume_A3": 12.4}, "nearest_atom_to_that_site_now_A": 1.91, "Ar_to_that_A": 1.91, "host_atoms_well_off_their_sites": 1, "over_the_lowest_form_eV": {"r²SCAN": 0.25}}, {"form": "D", "Ar": {"height_A": -1.02, "neighbours_A": {"Cu": [2.64, 2.66, 2.67, 2.67, 2.71, 2.71, 2.78, 2.8, 2.85], "Si": [2.77, 2.89, 2.95], "C": [3.19, 3.24]}, "next_atom_beyond_those_A": 3.39, "Voronoi_volume_A3": 14.8, "from_the_nearest_Cu_site_A": 0.29, "Bader_charge_e": -0.15}, "emptiest_Cu_site_before_it_was_emptied": {"height_A": -1.14, "neighbours_A": {"Si": [2.38], "Cu": [2.47, 2.5, 2.52, 2.52, 2.53, 2.54, 2.54, 2.57, 2.58]}, "next_atom_beyond_those_A": 3.06, "Voronoi_volume_A3": 12.3}, "nearest_atom_to_that_site_now_A": 1.91, "Ar_to_that_A": 4.11, "over_the_lowest_form_eV": {"r²SCAN": 1.92}}], "lowest_form_over_the_lowest_state_of_Ar_here_eV": {"r²SCAN": 0.0, "PBEsol": 0.0, "RPBE": 0.0}, "main_hops": [{"hop": 1, "between_forms": ["one that isn't listed", "D"], "atoms_that_move_A": [["Cu", 1.59], ["Ar", 1.4], ["Cu", 0.86]], "Ar_at_the_top": {"height_A": -1.02, "neighbours_A": {"Cu": [2.65, 2.65, 2.65, 2.67, 2.7, 2.72, 2.78, 2.79, 2.85], "Si": [2.77, 2.89, 2.95], "C": [3.19, 3.25]}, "next_atom_beyond_those_A": 3.37, "Voronoi_volume_A3": 14.7, "Bader_charge_e": -0.15}, "top_over_the_lowest_form_eV": {"r²SCAN": 1.92}}, {"hop": 2, "between_forms": ["C", "D"], "atoms_that_move_A": [["Cu", 2.15], ["Ar", 1.63]], "Ar_at_the_top": {"height_A": -1.02, "neighbours_A": {"Cu": [2.54, 2.58, 2.63, 2.68, 2.8, 2.82, 2.9, 2.94, 2.97], "Si": [2.83, 2.84, 2.91]}, "next_atom_beyond_those_A": 3.21, "Voronoi_volume_A3": 15.1, "Bader_charge_e": -0.14}, "top_over_its_two_ends_eV": {"r²SCAN": [1.75, 0.08]}, "top_over_the_lowest_form_eV": {"r²SCAN": 2.0}}], "lowest_route_along_[-101]": {"highest_hop": 2, "migration_barrier_eV": {"r²SCAN": 2.0, "PBEsol": 1.76, "RPBE": 1.78}}, "lowest_route_along_[1-21]": {"highest_hop": 2, "migration_barrier_eV": {"r²SCAN": 2.0, "PBEsol": 1.76, "RPBE": 1.78}}}, {"defect": "Ar as an interstitial, or on a site beside an interstitial Cu atom", "not_calculated": "The learned potential put this defect's forms, and any routes that it found, over 1 eV above another's."}], "result": {"in the perfect crystal": {"carried_in_r²SCAN_by": "Ar in place of Cu, with one Cu vacancy", "activation_energy_eV": {"r²SCAN": 1.31, "PBEsol": 1.44, "RPBE": 1.14}}, "along [-101]": {"carried_in_r²SCAN_by": "Ar in place of Cu, with one Cu vacancy", "activation_energy_eV": {"r²SCAN": 2.0, "PBEsol": 1.76, "RPBE": 1.78}}, "along [1-21]": {"carried_in_r²SCAN_by": "Ar in place of Cu, with one Cu vacancy", "activation_energy_eV": {"r²SCAN": 2.0, "PBEsol": 1.76, "RPBE": 1.78}}, "segregation_energy_eV_negative_if_bound": {"r²SCAN": -1.37, "PBEsol": -1.09, "RPBE": -1.29}, "easiest_top_over_the_lowest_state_in_the_perfect_crystal_eV": {"r²SCAN": 0.63, "PBEsol": 0.67, "RPBE": 0.48}, "easiest_direction_less_the_perfect_crystal_eV": {"r²SCAN": 0.69, "PBEsol": 0.32, "RPBE": 0.63}, "agreement": "The methods agree on the sign. In r²SCAN, PBEsol and RPBE the activation energy is higher along the interface. They span 0.37 eV, or 54% of the largest.", "with_the_segregation_energy_counted": {"about": "That difference plus the segregation energy is the change in the activation energy of the flux of Ar, while it's dilute and in equilibrium with the perfect crystal. A strongly bound one soon fills its sites, and then gains less.", "easiest_direction_less_the_perfect_crystal_eV": {"r²SCAN": -0.68, "PBEsol": -0.77, "RPBE": -0.66}, "agreement": "The methods agree on the sign. In r²SCAN, PBEsol and RPBE that flux has a lower activation energy along the interface. They span 0.11 eV, or 14% of the largest."}, "log10_rates": {"about": "The common logarithm of (kT/h) exp(−E/kT), per second, with that activation energy as E. The prefactor is assumed, and entropies and correlation are left out, so it may be off by a few powers of ten.", "at_100_C": {"easiest direction": {"r²SCAN": -14.1, "PBEsol": -10.9, "RPBE": -11.2, "spread": 3.2}, "perfect crystal": {"r²SCAN": -4.8, "PBEsol": -6.6, "RPBE": -2.5, "spread": 4.1}}, "at_400_C": {"easiest direction": {"r²SCAN": -1.8, "PBEsol": -0.0, "RPBE": -0.2, "spread": 1.8}, "perfect crystal": {"r²SCAN": 3.3, "PBEsol": 2.4, "RPBE": 4.6, "spread": 2.2}}}}, "structures": {"of": "Ar in place of Cu, with one Cu vacancy, at the interface, relaxed in r²SCAN", "cell_A": [[8.8487, 2.1895, 0.0], [-6.3205, 6.5684, 0.0], [0.0, 0.0, 24.6907]], "interface_at_z_A": 12.35, "symbols": "Si Si Si Si Si Si Si Si Si C C C C C C C C C Cu Cu Cu Cu Cu Cu Cu Cu Cu Cu Cu Cu Cu Si Si Si Si Si Si Si Si Si C C C C C C C C C Si Si Si Si Si Si Si Si Si C C C C C C C C C Si Si Si Si Si Si Si Si Si C C C C C C C C C Cu Cu Cu Cu Cu Cu Cu Cu Cu Cu Cu Cu Cu Cu Cu Cu Cu Cu Cu Cu Cu Cu Cu Cu Cu Cu Cu Cu Cu Cu Cu Cu Cu Cu Cu Cu Cu Cu Cu Cu Cu Cu Cu Cu Cu Cu Cu Cu Cu Cu Cu Cu Cu Cu Cu Cu Cu Cu Cu Cu Cu Cu Cu Cu Cu Cu Cu Cu Cu Cu Cu Cu Cu Cu Cu Cu Ar", "lowest_form_A": [[-2.1, 2.19, 21.06], [-6.31, 6.56, 21.04], [0.85, 2.91, 21.06], [-4.21, 4.38, 21.06], [-3.35, 7.3, 21.06], [3.8, 3.65, 21.06], [-1.25, 5.11, 21.08], [5.92, 1.46, 21.06], [1.69, 5.83, 21.06], [-0.83, 3.4, 21.69], [1.28, 1.2, 21.67], [2.11, 4.13, 21.62], [-2.94, 5.59, 21.69], [4.23, 1.94, 21.62], [5.06, 4.87, 21.62], [0.01, 6.33, 21.69], [7.19, 2.69, 21.67], [2.94, 7.06, 21.67], [5.03, 4.46, 23.58], [3.69, 6.58, 23.55], [-6.31, 6.56, 23.5], [-1.25, 2.24, 23.5], [-2.57, 4.43, 23.49], [-3.74, 6.54, 23.5], [1.32, 2.08, 23.55], [-0.01, 4.31, 23.49], [-1.18, 6.58, 23.49], [3.9, 2.17, 23.58], [2.48, 4.3, 23.58], [1.23, 6.54, 23.5], [6.4, 2.28, 23.55], [2.95, 0.74, 13.43], [-1.31, 5.14, 13.4], [-0.43, 8.01, 13.44], [0.83, 2.93, 13.91], [1.7, 5.87, 13.42], [-6.35, 6.57, 13.42], [3.81, 3.65, 13.44], [-4.2, 4.4, 13.45], [6.73, 4.36, 13.42], [4.21, 1.95, 14.12], [-0.0, 6.31, 14.1], [7.15, 2.67, 14.11], [2.12, 4.16, 14.12], [2.95, 7.07, 14.11], [1.25, 1.21, 14.12], [5.06, 4.88, 14.11], [-2.97, 5.62, 14.13], [-0.88, 3.43, 14.11], [-2.95, 5.61, 16.01], [-0.87, 3.42, 16.04], [-0.0, 6.32, 16.0], [1.26, 1.2, 16.04], [2.12, 4.15, 16.05], [2.95, 7.06, 16.0], [4.22, 1.95, 16.01], [5.06, 4.86, 16.01], [7.15, 2.67, 16.0], [-1.68, 6.81, 16.64], [0.42, 4.62, 16.64], [1.26, 7.54, 16.62], [2.53, 2.43, 16.64], [3.38, 5.36, 16.64], [-4.64, 6.08, 16.64], [5.48, 3.17, 16.64], [-2.54, 3.9, 16.65], [-0.43, 1.7, 16.63], [-2.53, 3.9, 18.54], [-0.42, 1.7, 18.53], [0.42, 4.62, 18.54], [-4.63, 6.08, 18.53], [2.53, 2.43, 18.54], [3.37, 5.35, 18.54], [-1.68, 6.81, 18.54], [5.48, 3.16, 18.53], [1.26, 7.54, 18.52], [-1.26, 5.11, 19.17], [0.84, 2.91, 19.15], [1.68, 5.84, 19.15], [-3.37, 7.29, 19.15], [3.8, 3.65, 19.15], [-4.22, 4.38, 19.16], [-0.41, 8.03, 19.15], [-2.1, 2.19, 19.15], [-6.32, 6.57, 19.14], [6.34, 3.65, 0.9], [5.07, 5.86, 0.89], [-5.02, 5.84, 0.89], [0.01, 1.44, 0.89], [-1.26, 3.64, 0.87], [-2.48, 5.85, 0.87], [2.58, 1.45, 0.9], [1.27, 3.6, 0.89], [0.04, 5.8, 0.87], [5.12, 1.45, 0.9], [3.82, 3.64, 0.91], [2.55, 5.81, 0.9], [1.3, 8.0, 0.89], [7.63, 2.9, 2.95], [-2.48, 2.91, 2.94], [-3.74, 5.1, 2.94], [1.31, 0.71, 2.95], [0.04, 2.89, 2.94], [-1.21, 5.09, 2.93], [-2.47, 7.28, 2.95], [2.58, 2.89, 2.96], [1.31, 5.08, 2.94], [0.06, 7.27, 2.94], [5.11, 2.9, 2.96], [3.84, 5.09, 2.95], [2.58, 7.28, 2.94], [-2.46, 4.36, 5.0], [-3.72, 6.54, 5.0], [1.33, 2.15, 4.99], [0.07, 4.34, 4.99], [-1.19, 6.54, 5.01], [3.87, 2.16, 5.01], [2.6, 4.34, 4.99], [1.33, 6.52, 4.99], [6.39, 2.15, 5.0], [5.13, 4.36, 5.0], [3.86, 6.54, 4.99], [-6.25, 6.53, 4.99], [-1.2, 2.16, 5.0], [-1.2, 3.62, 7.03], [-2.43, 5.82, 7.08], [2.63, 1.42, 7.07], [1.37, 3.6, 7.04], [0.09, 5.78, 7.06], [5.15, 1.42, 7.08], [3.9, 3.61, 7.06], [2.63, 5.79, 7.03], [1.35, 7.96, 7.04], [6.4, 3.61, 7.06], [5.14, 5.81, 7.05], [-4.96, 5.79, 7.04], [0.08, 1.39, 7.01], [0.06, 2.83, 8.97], [-1.13, 5.04, 9.16], [-2.4, 7.28, 9.16], [2.66, 2.87, 9.12], [1.39, 5.03, 9.09], [0.12, 7.2, 9.11], [5.17, 2.88, 9.16], [3.92, 5.08, 9.1], [2.65, 7.24, 9.08], [7.68, 2.84, 9.07], [-2.45, 2.9, 9.11], [-3.66, 5.1, 9.12], [1.37, 0.68, 9.09], [-1.14, 6.43, 11.26], [3.92, 2.15, 11.33], [2.84, 4.48, 11.24], [1.42, 6.43, 11.14], [6.41, 1.97, 11.19], [5.16, 4.33, 11.32], [4.01, 6.62, 11.17], [-6.23, 6.5, 11.1], [-1.4, 1.95, 11.12], [-2.36, 4.33, 11.26], [-3.7, 6.64, 11.18], [0.78, 3.06, 11.53]], "top_of_the_easiest_route_A": [[-2.1, 2.19, 21.06], [-6.31, 6.56, 21.04], [0.85, 2.91, 21.06], [-4.21, 4.38, 21.06], [-3.35, 7.3, 21.06], [3.8, 3.65, 21.06], [-1.25, 5.11, 21.08], [5.92, 1.46, 21.06], [1.69, 5.83, 21.06], [-0.83, 3.4, 21.69], [1.28, 1.2, 21.67], [2.11, 4.13, 21.62], [-2.94, 5.59, 21.69], [4.23, 1.94, 21.62], [5.06, 4.87, 21.62], [0.01, 6.33, 21.69], [7.19, 2.69, 21.67], [2.94, 7.06, 21.67], [5.03, 4.46, 23.58], [3.69, 6.58, 23.55], [-6.31, 6.56, 23.5], [-1.25, 2.24, 23.5], [-2.57, 4.43, 23.49], [-3.74, 6.54, 23.5], [1.32, 2.08, 23.55], [-0.01, 4.31, 23.49], [-1.18, 6.58, 23.49], [3.9, 2.17, 23.58], [2.48, 4.3, 23.58], [1.23, 6.54, 23.5], [6.4, 2.28, 23.55], [2.92, 0.71, 13.47], [-1.36, 5.11, 13.5], [-0.42, 7.95, 13.38], [0.84, 2.83, 13.49], [1.74, 5.88, 13.55], [-6.33, 6.54, 13.44], [3.81, 3.64, 13.43], [-4.2, 4.38, 13.48], [6.73, 4.36, 13.42], [4.22, 1.92, 14.08], [-0.01, 6.27, 14.1], [7.14, 2.64, 14.06], [2.1, 4.12, 14.06], [2.98, 7.06, 14.17], [1.25, 1.17, 14.16], [5.06, 4.86, 14.12], [-2.99, 5.6, 14.19], [-0.85, 3.4, 14.07], [-2.96, 5.59, 16.05], [-0.85, 3.39, 15.99], [-0.0, 6.3, 16.01], [1.26, 1.19, 16.03], [2.11, 4.12, 16.0], [2.96, 7.05, 16.05], [4.22, 1.93, 15.99], [5.06, 4.85, 16.01], [7.15, 2.66, 15.97], [-1.68, 6.8, 16.64], [0.42, 4.6, 16.63], [1.26, 7.53, 16.62], [2.53, 2.42, 16.62], [3.37, 5.34, 16.64], [-4.64, 6.07, 16.68], [5.48, 3.15, 16.62], [-2.52, 3.88, 16.64], [-0.43, 1.69, 16.62], [-2.52, 3.88, 18.54], [-0.42, 1.69, 18.52], [0.42, 4.61, 18.53], [-4.63, 6.07, 18.55], [2.54, 2.42, 18.53], [3.37, 5.34, 18.53], [-1.68, 6.81, 18.54], [5.48, 3.15, 18.53], [1.26, 7.53, 18.52], [-1.26, 5.1, 19.17], [0.84, 2.9, 19.15], [1.68, 5.83, 19.15], [-3.36, 7.29, 19.16], [3.8, 3.64, 19.14], [-4.21, 4.37, 19.16], [-0.41, 8.02, 19.16], [-2.1, 2.18, 19.15], [-6.32, 6.56, 19.15], [6.33, 3.68, 0.91], [5.06, 5.88, 0.9], [-5.03, 5.87, 0.9], [0.0, 1.47, 0.9], [-1.27, 3.67, 0.87], [-2.49, 5.88, 0.87], [2.56, 1.48, 0.9], [1.26, 3.64, 0.9], [0.03, 5.83, 0.87], [5.11, 1.48, 0.9], [3.81, 3.66, 0.92], [2.54, 5.84, 0.9], [1.3, 8.03, 0.9], [7.62, 2.95, 2.97], [-2.5, 2.96, 2.96], [-3.75, 5.16, 2.94], [1.29, 0.77, 2.96], [0.02, 2.95, 2.95], [-1.23, 5.15, 2.94], [-2.48, 7.34, 2.95], [2.56, 2.95, 2.96], [1.3, 5.14, 2.96], [0.05, 7.33, 2.96], [5.1, 2.95, 2.97], [3.83, 5.14, 2.96], [2.57, 7.33, 2.95], [-2.48, 4.44, 5.01], [-3.75, 6.62, 5.0], [1.3, 2.24, 5.0], [0.04, 4.43, 5.01], [-1.21, 6.63, 5.01], [3.84, 2.24, 5.01], [2.58, 4.42, 5.01], [1.32, 6.61, 5.01], [6.37, 2.24, 5.03], [5.11, 4.43, 5.03], [3.85, 6.62, 5.0], [-6.28, 6.61, 5.01], [-1.23, 2.24, 5.02], [-1.2, 3.72, 7.08], [-2.48, 5.93, 7.06], [2.59, 1.54, 7.05], [1.33, 3.7, 7.05], [0.05, 5.91, 7.06], [5.11, 1.54, 7.09], [3.87, 3.72, 7.09], [2.63, 5.91, 7.04], [1.32, 8.08, 7.09], [6.38, 3.71, 7.11], [5.14, 5.91, 7.08], [-5.0, 5.9, 7.07], [0.05, 1.5, 7.04], [-1.25, 5.21, 9.09], [-2.44, 7.41, 9.13], [2.63, 3.01, 9.14], [1.4, 5.2, 8.99], [0.04, 7.38, 9.14], [5.16, 3.01, 9.2], [3.91, 5.22, 9.14], [2.57, 7.37, 9.18], [7.65, 2.96, 9.15], [-2.43, 3.01, 9.18], [-3.73, 5.2, 9.15], [1.37, 0.82, 9.07], [1.44, 2.26, 11.21], [0.08, 2.94, 9.07], [-1.25, 6.76, 11.29], [3.96, 2.31, 11.31], [2.93, 4.47, 11.24], [7.42, 0.87, 11.39], [5.29, 4.47, 11.34], [3.78, 6.74, 11.27], [-6.07, 6.79, 11.14], [-1.16, 2.2, 11.2], [-2.53, 4.51, 11.3], [-3.64, 6.69, 11.19], [0.41, 4.73, 11.32]]}, "run_times": ["search for forms and paths on the learned potential PET-MAD, 20 runs (107 to 163 atoms): 1 to 4,745 s each on 8 vCPUs (AMD EPYC, AMD EPYC 9755, Intel Xeon).", "search for forms and paths on the learned potential PET-MAD, 3 runs (162 to 164 atoms): 52 to 11,474 s each on 16 vCPUs (AMD EPYC, AMD EPYC 9755, Intel Xeon).", "force constants on the learned potential PET-MAD, from which DFT's optimiser starts, 13 runs (162 to 163 atoms): 53 to 764 s each on 8 vCPUs (AMD EPYC, AMD EPYC 9755, Intel Xeon).", "r²SCAN relaxations of forms, paths and saddles in the DFT code, 19 runs (162 to 163 atoms): 11 to 110 s each on one H100.", "r²SCAN single point, with a search for lower electronic states, in the DFT code, 11 runs (107 to 163 atoms): 32 to 51 s each on one H100.", "PBEsol stresses of the perfect crystal, for its lattice, in the DFT code (1 atoms): 4 s on 16 vCPUs (AMD EPYC).", "PBEsol single point, with a search for lower electronic states, in the DFT code, 4 runs (162 to 163 atoms): 24 to 28 s each on one H100.", "RPBE stresses of the perfect crystal, for its lattice, in the DFT code (1 atoms): 5 s on 16 vCPUs (AMD EPYC).", "RPBE single point, with a search for lower electronic states, in the DFT code, 4 runs (162 to 163 atoms): 25 to 29 s each on one H100.", "r²SCAN single point, with a search for lower electronic states, in the DFT code (163 atoms): 45 s on one H200.", "PBEsol single point, with a search for lower electronic states, in the DFT code (163 atoms): 28 s on one H200.", "RPBE single point, with a search for lower electronic states, in the DFT code (163 atoms): 33 s on one H200.", "r²SCAN relaxations of forms, paths and saddles in the DFT code, 4 runs (107 to 108 atoms): 208 to 476 s each on 8 vCPUs (AMD EPYC 9755).", "PBEsol single point, with a search for lower electronic states, in the DFT code, 4 runs (107 to 108 atoms): 364 to 910 s each on 8 vCPUs (AMD EPYC, AMD EPYC 9755).", "RPBE single point, with a search for lower electronic states, in the DFT code, 4 runs (107 to 108 atoms): 389 to 813 s each on 8 vCPUs (AMD EPYC, AMD EPYC 9755).", "r²SCAN single point, with a search for lower electronic states, in the DFT code (108 atoms): 371 s on 16 vCPUs (AMD EPYC)."]}